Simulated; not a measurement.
{"formula": "Fe3Pt", "space_group": "Pm-3m", "property": "relaxed structure and ground state", "method": {"name": "BEEF-vdW", "program": "VASP 6.6.1", "in_general": "The crystal is relaxed with density functional theory in VASP, a plane-wave PAW code, using BEEF-vdW, a nonlocal van der Waals functional that was trained on molecules, solids and surfaces, with spin. DFT starts from a learned potential's guess (PET-MAD or PET-OMat) where that lies near the starting structure, and from the starting structure too where the guess goes far. A few collinear magnetic orders are tried wherever a moment survives, and the relaxation keeps the starting symmetry unless such an order lowers it. All this is at 0 K, for perfectly ordered crystals, without zero-point energy, spin–orbit coupling or a Hubbard U. VASP gives the energies, forces and stresses, and our own optimiser moves the atoms and the cell, with the stress corrected for the finite cutoff."}, "structure": {"cell": {"a": 3.768}, "sites": [["Fe", "3c", 0, 0.5, 0.5], ["Pt", "1a", 0, 0, 0]], "relaxed_in": "BEEF-vdW", "starting_structure": "a measured one from the Crystallography Open Database", "before_relaxation": {"space_group": "Pm-3m", "cell": {"a": 3.73}, "sites": [["Fe", "3c", 0, 0.5, 0.5], ["Pt", "1a", 0, 0, 0]]}}, "values": {"volume_Å3_per_atom": 13.37, "density_g_per_cm3": 11.26, "formation_energy_eV_per_atom": -0.092, "band_gap_eV": 0.0, "magnetic_order": "ferromagnetic", "net_spin_moment_μB_per_formula_unit": 8.75, "largest_atomic_spin_moment_μB": 2.86}, "measured": ["Measured at an unlisted temperature: a = 3.730 Å (Buschow et al., Journal of Magnetism and Magnetic Materials 38, 1, 1983; COD 1523353). The relaxed volume is 3.1% larger."], "notes_on_the_results": {"notes": ["Relaxed Fe₃Pt: space group Pm-3m, 4 atoms in the primitive cell, 13.37 Å³ per atom, 11.26 g/cm³", "Neighbours: Fe has 8 Fe at 2.66 Å and 4 Pt at 2.66 Å [cuboctahedron]. Pt has 12 Fe at 2.66 Å [cuboctahedron]. The shortest Pt–Pt distance is 3.77 Å.", "Formation energy: −0.092 eV per atom, from ferromagnetic bcc Fe (space group Im-3m) and fcc Pt (space group Fm-3m, ferromagnetic in BEEF-vdW, unlike the real metal).", "Magnetism: ferromagnetic, with a net moment of 8.75 μB per formula unit (μ₀M = 1.906 T). The moments within atomic spheres, whose radii are about 0.4 of each atom's shortest bond and so grow with it, are Fe 2.86, Pt 0.41 μB.", "This is the lowest state found from nine collinear starts. On the structure relaxed from parallel spins, rougher runs with fewer k-points give the states these energies in meV per Fe, by the share of Fe–Fe pairs that are opposed: parallel, 0; 1/3 at 2.66 Å and 1/3 at 3.77 Å, +80; 1/4 at 2.66 Å and half at 3.77 Å, +97; 2/3 at 2.66 Å and 1/3 at 3.77 Å, +121. With each relaxed and with the full k-points, the best other state lies 73 meV per Fe higher. The list leaves out further states, from +124 up.", "Band gap (BEEF-vdW): none, so it is a metal. The density of states at the Fermi level, averaged over about 0.1 eV, is 1.16 per eV per atom. Its spin polarisation is 74%, in favour of the minority spin."]}, "run_times": {"this_calculation": ["VASP, BEEF-vdW single point, 11 runs: from 17 s (4 atoms, 5×5×5 k-mesh, spin-polarised, light settings) to 8.5 min (8 atoms, 432 k-points, spin-polarised) on 16 vCPUs, summing to 27 min.", "VASP, BEEF-vdW single point (16 atoms, 108 k-points, spin-polarised, light settings): 5.9 min on 32 vCPUs (AMD EPYC).", "The learned potential PET-OMat, finite-difference Hessian to precondition DFT's relaxation, 4 runs: from 8 s to 10 s (both of those: 4 atoms) on 4 vCPUs (AMD EPYC), summing to 35 s.", "VASP, BEEF-vdW relaxation, 4 runs (spin-polarised): from 94 s (4 atoms, 500 k-points, 3 steps) to 8.7 min (8 atoms, 192 k-points, 5 steps) on 16 vCPUs (Intel Xeon), summing to 18 min.", "VASP, BEEF-vdW single point with band energies (4 atoms, 2,048 k-points, bands at 85 k-points, spin-polarised): 1.8 min on 16 vCPUs (AMD EPYC).", "Together these used 16 vCPU-hours."]}}